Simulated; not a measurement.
{"formula": "Cs2PdClF3", "space_group": "Amm2", "property": "spin–orbit splittings at the band edges", "method": {"name": "r²SCAN with spin–orbit coupling", "program": "dft", "known_error": "In our tests on 11 semiconductors with no atom heavier than tellurium, r²SCAN's split-off energies were typically 5% under the measured ones (in Carrier and Wei, arXiv:cond-mat/0403409), while its gaps are usually too narrow, and its spin splittings have had only one test against measurement (Sakano et al., arXiv:1205.3005)."}, "notes": ["The bands, and so the gap, were made self-consistent with spin–orbit coupling, with no atom moved.", "Coordinates of k are in the reciprocal axes of the conventional cell.", "The remaining notes are on the crystal's structure and ground state.", "In our tests on compounds of Rh, Ir, Pd, Pt or Au with oxygen or a halogen, the gap in r²SCAN was typically 30 to 50% narrower than HSE06's, which may itself be too wide."], "caution": "Some of these results are doubtful; see the notes after them.", "values": {"r²SCAN_gap_without_the_coupling_eV": 2.22, "r²SCAN_gap_with_the_coupling_eV": 2.15, "valence_top_at": "near k = (0.5, 0.58, 0.42)", "conduction_bottom_at": "zone-boundary point k = (0.5, 1, 0)", "valence_spin_splitting_meV": 1, "valence_spin_splitting_coefficient_α_eV_Å": 0.06, "conduction_spin_splitting_meV": 0, "conduction_spin_splitting_coefficient_α_eV_Å": "under 0.05"}, "structure": {"cell": {"a": 4.106, "b": 10.323, "c": 8.639}, "sites": [["Cs", "4d", 0, 0.2178, 0], ["Pd", "2b", 0.5, 0, 0.2733], ["Cl", "2b", 0.5, 0, 0.5377], ["F", "2b", 0.5, 0, 0.0415], ["F", "4e", 0.5, 0.1912, 0.2667]], "relaxed_in": "r²SCAN", "starting_structure": "a calculated one from the Open Quantum Materials Database"}, "ground_state": {"method": "r²SCAN", "program": "dft", "energy_above_hull_meV_per_atom": 0, "magnetic_order": "none"}, "notes_on_the_results": {"notes": ["r²SCAN's gap with the coupling, 2.15 eV, is well under HSE06's with spin–orbit coupling, 3.83, which can make the spin splittings many times too large.", "Without the coupling, the valence edge at the zone-boundary point k = (0.5, 0.5, 0.5) has three levels within 277 meV. With it, the second pair of levels there lies 210 meV lower than the first, and the third 437 meV lower. The closest fit to one threefold level has a split-off energy of 272 meV. That doesn't count as a value, since without the coupling another level lies only 19 meV beyond them, and may be among those pairs.", "Without the coupling, the conduction edge isn't a threefold level that lies clear of the other bands, so it gets no split-off energy.", "Spins at the valence edge: the band's two branches lie 1.2 meV apart. The edge lies 0.079 Å⁻¹ from the zone-boundary point k = (0.5, 0.5, 0.5), where time reversal makes them meet, and under 1 meV higher than the band there. Near that point they part by 2αk, with a linear coefficient α of 0.06 eV Å along [1 0 0] and next to nothing across it. The edge was found in a direction in which α is under 0.05 eV Å. The spins keep mostly to one axis, roughly along [0 1 1]. Their component along it makes up 98% of their squared length, with each direction of k weighted by its splitting squared. The points that are equivalent to it, or nearly, have other axes, and over them all the share is 52%. Rashba's pattern makes up 58% of the spins' squared length, with the same weights.", "Spins at the conduction edge: the band's two branches lie within 1 meV of each other. Near the zone-boundary point k = (0.5, 1, 0) they have no splitting that is linear in k, or one with a coefficient under 0.05 eV Å. The fit gives about 0.022, which is too small to be resolved here."]}, "run_times": {"this_property": ["r²SCAN+SOC single point with band energies (7 atoms, 54 k-points, with a search for the band edges over many further k-points): 15 s on 16 vCPUs (Intel Xeon)."]}}